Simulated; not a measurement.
{"formula": "ZrTiCo", "space_group": "Imma", "property": "electric field gradients and quadrupole couplings", "method": {"name": "r²SCAN", "program": "dft", "known_error": "In our tests on 74 crystals, none a known magnet or with a U, 83 quadrupole couplings lay typically 10% from the measured ones, but small ones can be far off, and in four salts with nearly degenerate d orbitals Fe's Mössbauer splittings were mostly 1.6 to 3 times too large."}, "notes": ["The gradients are for atoms at rest. Vzz is the tensor's principal value of largest size. A coupling is the size of eQVzz/h, for the isotope's tabulated quadrupole moment Q (Stone, IAEA, INDC(NDS)-0833, 2021).", "The gradients are those of the magnetic state, whose order, uneven filling of the orbitals or slight distortion can give a site a gradient or an asymmetry that the structure's symmetry forbids. Where it makes a site's atoms differ, the largest is given. An NQR line leaves out the hyperfine field of that order, which would split it.", "The remaining notes are on the crystal's structure and ground state.", "r²SCAN puts the magnetic metals Cr, Fe and Co too low in energy beside many of their compounds, so one that has been made can seem unstable, most of all where that element is among its competing phases."], "caution": "Some of these results are doubtful; see the notes after them.", "values": {"sites": {"Zr": {"Vzz_1e21_V_per_m2": 5.66, "asymmetry": 0.86, "isotope": "91Zr", "quadrupole_coupling_size_MHz": 24.1, "highest_NQR_line_MHz": 6.52}, "Ti": {"Vzz_1e21_V_per_m2": 3.55, "asymmetry": 0.12, "isotope": "49Ti", "quadrupole_coupling_size_MHz": 21.2, "highest_NQR_line_MHz": 4.54}, "Co": {"Vzz_1e21_V_per_m2": -1.81, "asymmetry": 0.18, "Vzz_axis": "at 88° to its shortest bond (to Ti)", "isotope": "59Co", "quadrupole_coupling_size_MHz": 18.4, "highest_NQR_line_MHz": 3.92}}}, "structure": {"cell": {"a": 5.31, "b": 5.46, "c": 6.674}, "sites": [["Zr", "4e", 0, 0.25, 0.609], ["Ti", "4a", 0, 0, 0], ["Co", "4c", 0.25, 0.25, 0.25]], "relaxed_in": "r²SCAN", "starting_structure": "a calculated one from the Alexandria database"}, "ground_state": {"method": "r²SCAN", "program": "dft", "energy_above_hull_meV_per_atom": 62, "magnetic_order": "antiferromagnetic", "kind_of_order_is_decided_in_this_method": false}, "notes_on_the_results": {"notes": ["By Löwdin's projections, Co's d orbitals hold 7.89 electrons, and dxy + dx²−y² − (dxz + dyz)/2 − dz² is +0.02, with z along the axis of Vzz. These counts move charge from anions to cations, so they compare only between sites with like neighbours, and to about 0.03 electron. A positive imbalance makes Vzz more positive, but uneven p orbitals, which aren't counted, often outweigh it.", "At Zr and Ti, a coarser mesh of k-points may change the gradient by up to a quarter, or by 0.04 × 10²¹ V/m² where it is small.", "Where the asymmetry is near 1, Vzz's sign and axis say little.", "The remaining notes are on the crystal's structure and ground state.", "The magnetic order is undecided, since the lowest states are too close to rank with confidence. DFT often gives a metal weak moments that the real one lacks, so this one's may not be real."]}, "run_times": {"this_property": ["r²SCAN single point with electric field gradients, 2 runs (12 atoms, spin-polarised): 40 s (480 k-points) and 61 s (972 k-points) on 16 vCPUs.", "r²SCAN single point (12 atoms, 504 k-points, spin-polarised): 65 s on 16 vCPUs (Intel Xeon).", "Together these used 44 vCPU-minutes."]}}